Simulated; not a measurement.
{"formula": "In2AsP", "space_group": "P-4m2", "property": "self-trapping of a carrier as a small polaron", "of": {"carrier": "electron"}, "method": {"name": "r²SCAN+rVV10 supercell at one k-point, searched from several distortions in PBEsol, with the carrier's self-interaction avoided by taking its energy from an orbital of the distorted, neutral cell and its forces from a run with a twentieth of it", "program": "VASP 6.6.1, with our DFT code for the permittivities", "known_error": "In 34 cases in oxides and halides, of which only three were free holes, it agreed with measurement on whether a carrier traps itself."}, "notes": ["A starting distortion around a single atom was calculated for In, and for no other element."], "caution": "Some of these results are doubtful; see the notes after them.", "structure": {"cell": {"a": 4.231, "c": 5.98}, "sites": [["In", "2g", 0, 0.5, 0.2578], ["As", "1a", 0, 0, 0], ["P", "1c", 0.5, 0.5, 0.5]], "relaxed_in": "r²SCAN+rVV10", "starting_structure": "a calculated one from the Materials Project"}, "values": {"trapping_energy_eV": 0.0}, "ground_state": {"method": "r²SCAN+rVV10", "program": "our DFT code", "energy_above_hull_meV_per_atom": 5, "magnetic_order": "none"}, "notes_on_the_results": {"notes": ["The supercell has 48 atoms, and its images lie 11.2 Å apart. In that cell, at one mean-value k-point, away from Γ, VASP relaxed two starting distortions with PBEsol, in which none bound the electron, and then the likeliest of them with r²SCAN+rVV10. In r²SCAN+rVV10, at that k-point, the undistorted cell's lowest empty orbital is 46% on In, 31% on P and 23% on As, counting only what lies within spheres about the atoms, which would miss much of it if it is s-like.", "No self-trapped electron was found. From the likeliest starting structure it spread too far to count as localised in both functionals, even when the forces that it exerts on the atoms were artificially increased. So the trapping energy is given as 0. A large polaron, wider than the cell, isn't ruled out.", "Another form of this crystal is 3 meV per atom lower, so this one may be unstable to a distortion that this supercell can't hold.", "The remaining notes are on the crystal's structure and ground state.", "At its size, the gap in r²SCAN+rVV10 is typically 20 to 40% too narrow, by our tests, and can be under half the real one."]}, "run_times": {"this_property": ["Our DFT code, r²SCAN single point, 2 runs (4 atoms): 4 s (96 k-points) and 6 s (392 k-points) on 4 vCPUs (AMD EPYC).", "Our DFT code, r²SCAN single point with band energies, 2 runs (4 atoms, 216 k-points): 6 s (bands at 3 k-points) and 10 s (bands at 123 k-points) on 4 vCPUs (AMD EPYC).", "Our DFT code, r²SCAN DFPT Γ-point phonons, permittivity and Born charges with their ground state (4 atoms, 392 k-points, further k-points of its own for the field's response): 32 s on 16 vCPUs (AMD EPYC).", "pydefect, finite-size charge corrections: 2 s on 4 vCPUs (AMD EPYC)."]}}